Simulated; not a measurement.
{"formula": "Cs2MgGe3Se8", "space_group": "P2_12_12_1", "property": "relaxed structure and ground state", "method": {"name": "r²SCAN+D3", "program": "dft", "in_general": "The crystal is relaxed with density functional theory in a plane-wave PAW code, using r²SCAN+D3, with spin. That is r²SCAN, a meta-GGA functional, with the D3(BJ) correction for dispersion forces. DFT starts from a learned potential's guess (PET-MAD or PET-OMat) where that lies near the starting structure, and from the starting structure too where the guess goes far. A few collinear magnetic orders are tried wherever a moment survives, and the relaxation keeps the starting symmetry unless such an order lowers it. All this is at 0 K, for perfectly ordered crystals, without zero-point energy, spin–orbit coupling or a Hubbard U. D3 adds an attraction between pairs of atoms, whose strength goes by their elements and their numbers of neighbours. It is used with Becke–Johnson damping and without its three-body term. D4 has one, but its pair terms differ too, since they depend on charges and have other fitted numbers. In the binding between layers, chains or molecules, that difference outweighed the triples in about half of 38 crystals that we compared. For some elements the pairs' strength can change abruptly with the number of neighbours, which put steps of up to 75 meV per atom in the energies of their measured crystals as we scaled the cells. Such steps turned up with Cr, Mn, Fe, Co, Ni, Ge, Mo, Tc, Ru, Pd, In, Sn, W, Re, Tl and Pb, though seldom with some of them."}, "notes": ["The dispersion term of r²SCAN+D3 can change abruptly with an atom's number of neighbours. As we scaled measured crystals' cells, this put steps of up to 5 meV per atom in the energies of some with Ge. We didn't check this crystal or its elements' references for such a step. One could make its cell and energy wrong."], "structure": {"cell": {"a": 7.685, "b": 12.691, "c": 17.803}, "sites": [["Cs", "4a", 0.2285, 0.1879, 0.3486], ["Cs", "4a", 0.2433, 0.1232, 0.9466], ["Mg", "4a", 0.0151, 0.0012, 0.6527], ["Ge", "4a", 0.0142, 0.5252, 0.3461], ["Ge", "4a", 0.2353, 0.5523, 0.6771], ["Ge", "4a", 0.2412, 0.5604, 0.0172], ["Se", "4a", -0.0018, 0.4019, 0.4499], ["Se", "4a", 0.0054, 0.9115, 0.263], ["Se", "4a", 0.0073, 0.124, 0.7671], ["Se", "4a", 0.0137, 0.1213, 0.5357], ["Se", "4a", 0.2192, 0.3698, 0.641], ["Se", "4a", 0.2317, 0.1311, 0.1507], ["Se", "4a", 0.2346, 0.3779, 0.0519], ["Se", "4a", 0.2394, 0.3711, 0.8431]], "relaxed_in": "r²SCAN+D3", "starting_structure": "a measured one from the Crystallography Open Database", "before_relaxation": {"space_group": "P2_12_12_1", "cell": {"a": 7.663, "b": 12.724, "c": 17.772}, "sites": [["Cs", "4a", 0.2306, 0.1874, 0.3483], ["Cs", "4a", 0.2442, 0.1261, 0.9462], ["Mg", "4a", 0.0193, 0.001, 0.6524], ["Ge", "4a", 0.0168, 0.5255, 0.3467], ["Ge", "4a", 0.235, 0.5501, 0.6776], ["Ge", "4a", 0.2399, 0.56, 0.017], ["Se", "4a", 0, 0.4027, 0.4497], ["Se", "4a", 0.0038, 0.9127, 0.2622], ["Se", "4a", 0.0089, 0.1212, 0.7677], ["Se", "4a", 0.0154, 0.1207, 0.5353], ["Se", "4a", 0.221, 0.3694, 0.6402], ["Se", "4a", 0.2285, 0.1313, 0.1501], ["Se", "4a", 0.2341, 0.3796, 0.053], ["Se", "4a", 0.2365, 0.3719, 0.8435]]}}, "values": {"volume_Å3_per_atom": 31.01, "density_g_per_cm3": 4.36, "formation_energy_eV_per_atom": -0.846, "band_gap_eV": 1.93, "least_direct_gap_eV": 1.93, "magnetic_order": "none"}, "measured": ["Measured at an unlisted temperature: a = 7.663 Å, b = 12.724 Å and c = 17.772 Å (Morris et al., Chemistry of Materials, 2013; COD 4001805). The relaxed volume is 0.2% larger. In the measured cell, the relaxed fractional coordinates put every atom within 0.04 Å of its measured place."], "notes_on_the_results": {"notes": ["Relaxed Cs₂MgGe₃Se₈: space group P2_12_12_1, 56 atoms in the primitive cell, 31.01 Å³ per atom, 4.36 g/cm³", "Neighbours: Cs1 has 10 Se at 3.59 to 4.30 Å [1 more Se at 4.68 Å]. Cs2 has 9 Se at 3.64 to 3.95 Å. Mg has 4 Se (1 at 2.56, 2 at 2.57 and 1 at 2.58 Å) [MgSe₄ tetrahedron, angles 99 to 115°]. Ge1, Ge2 and Ge3 have 4 Se at 2.30 to 2.42 Å [GeSe₄ tetrahedron, angles 96 to 117°]. Se1 has 2 Ge at 2.38 and 2.42 Å (102° apart) and 3 Cs (1 at 3.71, 1 at 3.84 and 1 at 4.30 Å). Se2 and Se7 have 2 Ge at 2.38 to 2.42 Å (83 to 101° apart) and 3 Cs at 3.74 to 4.19 Å. Se3 and Se6 have 1 Ge at 2.30 to 2.32 Å, 1 Mg at 2.57 Å and 2 Cs at 3.59 to 3.81 Å. Se4 has 1 Ge at 2.31 Å, 1 Mg at 2.58 Å and 3 Cs (1 at 3.81, 1 at 3.86 and 1 at 3.95 Å). Se5 has 2 Ge at 2.39 and 2.41 Å (83° apart) and 2 Cs at 3.85 and 3.99 Å. Se8 has 1 Ge at 2.31 Å, 1 Mg at 2.56 Å and 1 Cs at 3.65 Å. The shortest Ge–Ge distance is 3.19 Å and Mg–Ge 3.65 Å.", "Formation energy: −0.846 eV per atom, from bcc Cs (space group Im-3m), hcp Mg (space group P6_3/mmc), Ge (space group Fd-3m) and trigonal Se (space group P3_121).", "Magnetism: no moments survive from a start with parallel spins.", "Band gap (r²SCAN+D3): 1.93 eV, direct, at Γ."]}, "run_times": {"this_calculation": ["The learned potential PET-MAD, first guess at the structure, which DFT may not use (56 atoms): 18 s on 4 vCPUs (AMD EPYC).", "r²SCAN+D3 single point, 2 runs (56 atoms): 61 s (6 k-points, spin-polarised) and 1.9 min (45 k-points) on 16 vCPUs.", "r²SCAN+D3 relaxation (56 atoms, 6 k-points, 6 steps): 71 s on 16 vCPUs (AMD EPYC).", "r²SCAN+D3 single point with band energies, 3 runs (56 atoms, 8 k-points): from 79 s (bands at 16 k-points) to 2.5 min (bands at 28 k-points) on 16 vCPUs, summing to 5.3 min.", "s-dftd3, D3 dispersion energies at several volumes (56 atoms): 1 s on 4 vCPUs (AMD EPYC).", "Together these used 2.5 vCPU-hours."]}}